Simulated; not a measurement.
{"formula": "Be2GeCl6", "space_group": "C2/c", "property": "spin–orbit splittings at the band edges", "method": {"name": "r²SCAN with spin–orbit coupling", "program": "dft", "known_error": "In our tests on 11 semiconductors with no atom heavier than tellurium, r²SCAN's split-off energies were typically 5% under the measured ones (in Carrier and Wei, arXiv:cond-mat/0403409), while its gaps are usually too narrow, and its spin splittings have had only one test against measurement (Sakano et al., arXiv:1205.3005)."}, "notes": ["The bands, and so the gap, were made self-consistent with spin–orbit coupling, with no atom moved.", "The crystal has an inversion, which with time reversal keeps every level twofold, so no band's spins are split.", "Coordinates of k are in the reciprocal axes of the conventional cell.", "The remaining notes are on the crystal's structure and ground state.", "The gap of a halide in r²SCAN is typically 25 to 35% too narrow, by our tests."], "structure": {"cell": {"a": 12.117, "b": 11.405, "c": 6.034, "beta": 102.11}, "sites": [["Be", "8f", 0.1988, 0.0773, 0.3034], ["Ge", "4e", 0, 0.3642, 0.25], ["Cl", "8f", 0.1217, 0.2214, 0.1263], ["Cl", "8f", 0.1344, 0.4022, 0.6615], ["Cl", "8f", 0.1459, 0.0657, 0.6018]], "relaxed_in": "r²SCAN", "starting_structure": "a calculated one from the Alexandria database"}, "values": {"r²SCAN_gap_without_the_coupling_eV": 3.66, "r²SCAN_gap_with_the_coupling_eV": 3.66, "valence_top_at": "zone-boundary point k = (1, 0, 0)", "conduction_bottom_at": "zone-boundary point k = (1, 0, 0)", "valence_spin_splitting_meV": 0, "valence_spin_splitting_coefficient_α_eV_Å": 0, "conduction_spin_splitting_meV": 0, "conduction_spin_splitting_coefficient_α_eV_Å": 0}, "ground_state": {"method": "r²SCAN", "program": "dft", "energy_above_hull_meV_per_atom": 58, "magnetic_order": "none"}, "notes_on_the_results": {"notes": ["Without the coupling, neither edge is a threefold level that lies clear of the other bands, so no split-off energy is given."]}, "run_times": {"this_property": ["r²SCAN+SOC single point with band energies (18 atoms, 24 k-points, with a search for the band edges over many further k-points): 15 s on 16 vCPUs (Intel Xeon)."]}}